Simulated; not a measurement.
{"formula": "Ba2LaIrO6", "space_group": "Fm-3m", "property": "orbital make-up of the electronic states", "method": {"name": "r²SCAN, with Löwdin's projections of the states", "program": "our DFT code", "known_error": "In our tests on 61 crystals, our DFT code and VASP agreed within 0.05 eV on a centre and 1 point on a share nine times in ten, but another choice of orbitals often changes a share by 10 to 60% of itself, and typically moves a centre by 0.1 eV, or by 0.3 for an early metal's d and 0.7 for a metal's p."}, "notes": ["Our DFT code projects the states on free atoms' orbitals, made orthogonal by Löwdin's method, and our own script averages over energy, so counts and shares are approximate.", "A shell's centre is the mean energy of the middle 80% of its filled states, over all its element's atoms, and its marks are the means around their 10% and 90% points. Its count includes its share of the bonds, so a formally empty shell has one too.", "What a shell has below the lowest energy that is counted, as in the 2s bands of N, O and F, is left out, so its count can be short.", "Energies are from the Fermi level, and states are counted down to −12 eV, or −17 for Ba 5p. A shell may have gaps between its marks, so its centre is a mean and needn't be a level. Weight in a distant band can pull a mark far out, and the centre too.", "Densities of states are of both spins, and are converged to about 5%, except beside narrow peaks and in dips. Those at the Fermi level are averaged over about 0.1 eV, so beside a steep edge they take in its tail.", "The rest of the states lies in shells that aren't named, such as most elements' outer s, or in no orbital, as between the atoms. Most metals' empty p shells aren't projected on, so their neighbours' counts and shares take in part of that weight.", "The empty d shell of Ba is projected on for the shares, and not for the counts.", "The d shells of Ba and La are wide enough to take in part of the neighbours' states, so their weight in the filled states and at the Fermi level can be too high.", "The f shell of La is empty in the free atom, so its count is mixed in from other states, and its weight in the filled states and at the Fermi level depends much on the projection.", "These states are calculated without spin–orbit coupling, which would split Ba 5p and Ir 5d.", "The remaining notes are on the crystal's structure and ground state.", "Without a U, r²SCAN can turn an insulating oxide or halide with moments into a metal.", "The magnetic orders were compared without spin–orbit coupling, which is strong on Ir, and can change which is lowest.", "r²SCAN can give a metal moments that are too large, or that the real one lacks, and can choose the wrong order."], "caution": "The crystal's structure or ground state is in some doubt; see the notes after the results.", "values": {"filled_shells": {"Ba 5p": {"electrons_per_atom": 5.9, "centre_eV": -12.79, "lower_mark_eV": -13.0, "upper_mark_eV": -12.6}, "La 5d": {"electrons_per_atom": 1.4, "centre_eV": -3.82, "lower_mark_eV": -6.5, "upper_mark_eV": -1.3}, "La 4f": {"electrons_per_atom": 0.3, "centre_eV": -3.02, "lower_mark_eV": -5.4, "upper_mark_eV": -1.3}, "Ir 5d": {"electrons_per_atom": 6.2, "centre_eV": -4.65, "lower_mark_eV": -6.6, "upper_mark_eV": -0.5}, "O 2p": {"electrons_per_atom": 4.9, "centre_eV": -3.5, "lower_mark_eV": -6.1, "upper_mark_eV": -1.8}}, "states_at_the_fermi_level_per_eV_per_atom": 0.33, "mean_states_per_eV_per_atom_in_ranges_from_the_fermi_level": {"−1.5 to 0 eV": 0.26, "−0.3 to 0 eV": 0.24, "0 to 0.3 eV": 0.44, "0 to 1.5 eV": 0.13}, "shares_at_the_fermi_level_percent": {"Ir 5d": 55, "O 2p": 32, "Ba 5d": 4, "La 5d": 4, "La 4f": 1, "the rest": 3}, "states_at_the_fermi_level_per_eV_per_atom_of_its_element": {"Ba 5d": 0.07, "La 5d": 0.13, "La 4f": 0.044, "Ir 5d": 1.8, "O 2p": 0.17}}, "structure": {"cell": {"a": 8.583}, "sites": [["Ba", "8c", 0.25, 0.25, 0.25], ["La", "4a", 0, 0, 0], ["Ir", "4b", 0.5, 0.5, 0.5], ["O", "24e", 0.2718, 0, 0]], "relaxed_in": "r²SCAN", "starting_structure": "a calculated one from the Materials Project"}, "ground_state": {"method": "r²SCAN", "program": "our DFT code", "energy_above_hull_meV_per_atom": 0, "magnetic_order": "ferromagnetic"}, "notes_on_the_results": {"notes": ["Within 1.5 eV of the Fermi level the density of states, per eV and atom and averaged over about 0.1 eV, is highest (0.53) at −0.85 eV. It stays above half of that from −1.13 to −0.58 eV. Within 1.5 eV of the Fermi level it is lowest (0.000) at the upper end of that range.", "The remaining notes are on the crystal's structure and ground state.", "The Ir ions lie on a symmetry axis and, by a rough count from the net moment, may have their d level partly filled. Uniform strains that split it led to no clearly lower state, but no run started from a Jahn–Teller distortion that alternates from ion to ion. So r²SCAN could have missed a gap that needs such a distortion, or an order of the orbitals or charges.", "Spin–orbit coupling takes the ground state's density of states at the Fermi level from 0.33 to 0.26 per eV per atom.", "By the formula's charges, its Ir has four 5d electrons, and in an octahedron spin–orbit coupling usually leaves such an ion with no moment (J = 0). So the real crystal may well have no moments on Ir, and no order of them. In our tests K₂OsBr₆ and Ba₂YIrO₆ kept their moments even with the coupling, though both are really non-magnetic (Warzanowski et al., doi:10.1103/PhysRevB.108.125120, 2023; and Hammerath et al., arXiv:1707.06027, 2017)."]}, "run_times": {"this_property": ["Our DFT code, r²SCAN single point with density of states, 2 runs (10 atoms, 7×7×7 k-mesh, 13×13×13 k-mesh for the density of states, spin-polarised): 16 to 18 s each on 16 vCPUs (AMD EPYC).", "Of these, the runs added for the analysis of the shells (methods run: r²SCAN) used 4.8 vCPU-minutes.", "Of these, the runs added for the analysis of the Fermi level (methods run: r²SCAN) used 4.3 vCPU-minutes.", "A calculation may also rest on runs that weren't added for it."]}}